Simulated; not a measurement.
{"formula": "AgCrP2S6", "space_group": "P2/c", "property": "band gap and magnetic moments under pressure", "method": {"name": "r²SCAN+rVV10, from cells of slightly less and more volume with the shape and atoms relaxed, at 0 K", "program": "dft", "known_error": "In our tests of r²SCAN on nine mostly stiff crystals without moments, the gap's dE/d ln V was on average 1.0 eV from the measured one and its dE/dP 7 meV per GPa, though a soft crystal's error per GPa can be many times that, and those tests say nothing of a magnet's slopes."}, "notes": ["Its molecules, chains or layers are only weakly bound to one another, so the modulus, and any slope per GPa, is rough.", "The remaining notes are on the crystal's structure and ground state.", "Without a U, the gap in r²SCAN+rVV10 of a compound with moments on an open d shell can be several times too narrow.", "r²SCAN+rVV10 can choose the wrong magnetic order, or give one to a crystal that really has none."], "caution": "Some of these results are doubtful; see the notes after them.", "structure": {"cell": {"a": 6.763, "b": 10.6, "c": 5.877, "beta": 105.81}, "sites": [["Ag", "2e", 0, 0.0626, 0.25], ["Cr", "2e", 0, 0.4217, 0.25], ["P", "4g", 0.1695, 0.2536, 0.797], ["S", "4g", 0.2282, 0.4232, 0.9913], ["S", "4g", 0.2375, 0.2696, 0.4824], ["S", "4g", 0.2847, 0.1033, 0.9817]], "relaxed_in": "r²SCAN+rVV10", "starting_structure": "a measured one from the Crystallography Open Database"}, "values": {"gap_slope_with_pressure_meV_per_GPa": -47.7, "gap_slope_with_log_volume_eV": 1.25, "least_direct_gap_slope_with_log_volume_eV": 0.62, "log_moment_slope_with_log_volume": 0.14, "hydrostatic_bulk_modulus_GPa": 26.2}, "ground_state": {"method": "r²SCAN+rVV10", "program": "dft", "energy_above_hull_meV_per_atom": 0, "band_gap_eV": 1.49, "magnetic_order": "antiferromagnetic"}, "notes_on_the_results": {"notes": ["With 2% less and more volume (steps of 0.02 in ln V), and the shape and atoms relaxed, in the same magnetic order, the pressure changes by +0.58 and −0.46 GPa, which is a bulk modulus of 26.2 GPa. Each 1% of volume changes a by 0.69%, b by 0.12% and c by 0.16%, and the angles too.", "The r²SCAN+rVV10 gap changes by −26 meV when squeezed and by +24 meV when stretched, so dE/d ln V is 1.25 eV and dE/dP is −47.7 meV per GPa.", "The least direct gap changes by −13 meV when squeezed and by +11 meV when stretched, so its dE/d ln V is 0.62 eV and its dE/dP is −23.7 meV per GPa.", "The integral of the spin density's size, which is 0.35 μB per atom, changes by −0.30% when squeezed and by +0.27% when stretched, so d ln m/d ln V is 0.14.", "A slope of under 1 eV in the volume is within the method's error, so even its sign is unsure."]}, "run_times": {"this_property": ["r²SCAN+rVV10 relaxation in a fixed cell, 9 runs (40 atoms, 48 k-points, spin-polarised): from 40 s (1 step) to 89 s (5 steps) on 16 vCPUs (AMD EPYC), summing to 11 min.", "r²SCAN+rVV10 single point with band energies, 3 runs (40 atoms, 48 k-points, bands at 47 k-points, spin-polarised): 56 to 63 s each on 16 vCPUs (AMD EPYC), summing to 2.9 min.", "Together these used 3.6 vCPU-hours."]}}